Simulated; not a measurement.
{"formula": "Sr3Pd2Au2Si4", "space_group": "Immm", "property": "Mössbauer parameters", "of": {"nucleus": "197Au"}, "method": {"name": "r²SCAN", "program": "dft", "known_error": "Those of linear gold(I) were 11 to 38% too small, and those of square-planar gold(III) up to 1.9 mm/s off, most of all where the measured one is near zero."}, "notes": ["Spin–orbit coupling is left out, which can move the gradients at and beside Au. In our tests it moved some heavy elements' by next to nothing, and Bi's in Bi₂Se₃ by over half.", "The line was fitted to shifts from −1.47 to +2.45 mm/s, so one outside that range may be further off."], "structure": {"cell": {"a": 4.364, "b": 4.461, "c": 24.333}, "sites": [["Sr", "2a", 0, 0, 0], ["Sr", "4j", 0.5, 0, 0.1479], ["Pd", "4i", 0, 0, 0.2487], ["Au", "4j", 0.5, 0, 0.3999], ["Si", "4i", 0, 0, 0.4515], ["Si", "4j", 0.5, 0, 0.2962]], "relaxed_in": "r²SCAN", "starting_structure": "a calculated one from the Open Quantum Materials Database"}, "values": {"sites": {"Au": {"isomer_shift_mm_per_s": null, "quadrupole_splitting_mm_per_s": 4.38, "Vzz_1e21_V_per_m2": 40.9, "asymmetry": 0.23, "Vzz_axis": "along b"}}}, "ground_state": {"method": "r²SCAN", "program": "dft", "energy_above_hull_meV_per_atom": 0, "magnetic_order": "none"}, "notes_on_the_results": {"notes": ["The parameters are for atoms at rest. Velocities are for the γ ray of 77.3 keV. The splitting has the sign of eQVzz, for the ground level's tabulated quadrupole moment Q of +547 mb (Stone, IAEA, INDC(NDS)-0833, 2021).", "At Au the isomer shift comes out as +4.78 mm/s.", "By Löwdin's projections in the DFT code, Au's d orbitals hold 9.57 electrons, and dxy + dx²−y² − (dxz + dyz)/2 − dz² is −0.06, with z along the axis of Vzz. These counts move charge from anions to cations, so they compare only between sites with like neighbours, and to about 0.03 electron. A positive imbalance makes Vzz more positive, but uneven p orbitals, which aren't counted, often outweigh it.", "The isomer shift is against a source in Pt, from the density at the nucleus by a straight line that is fitted to the measured shifts of 12 sites. It misses those by nearly a fifth of their range, so the shift isn't given as a value."]}, "run_times": {"this_property": ["r²SCAN single point with electric field gradients (11 atoms, 800 k-points): 92 s on 4 vCPUs (Intel Xeon).", "r²SCAN single point with electric field gradients on a coarser k-mesh as a check (11 atoms, 400 k-points): 32 s on 4 vCPUs (Intel Xeon).", "r²SCAN single point (11 atoms, 400 k-points): 37 s on 4 vCPUs (AMD EPYC).", "Together these used 11 vCPU-minutes."]}}